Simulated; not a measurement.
{"formula": "PbV2O6", "space_group": "Pnma", "property": "orbital make-up of the electronic states", "method": {"name": "r²SCAN, with Löwdin's projections of the states", "program": "our DFT code", "known_error": "In our tests on 61 crystals, our DFT code and VASP agreed within 0.05 eV on a centre and 1 point on a share nine times in ten, but another choice of orbitals often changes a share by 10 to 60% of itself, and typically moves a centre by 0.1 eV, or by 0.3 for an early metal's d and 0.7 for a metal's p."}, "notes": ["Our DFT code projects the states on free atoms' orbitals, made orthogonal by Löwdin's method, and our own script averages over energy, so counts and shares are approximate.", "A shell's centre is the mean energy of the middle 80% of its filled states, over all its element's atoms, and its marks are the means around their 10% and 90% points. Its count includes its share of the bonds, so a formally empty shell has one too.", "What a shell has below the lowest energy that is counted, as in the 2s bands of N, O and F, is left out, so its count can be short.", "Energies are from the valence-band top, and states are counted down to −12 eV, or −17 for Pb 6s. A shell may have gaps between its marks, so its centre is a mean and needn't be a level. Weight in a distant band can pull a mark far out, and the centre too.", "The shares of the highest filled and the lowest empty state are means over any states that are degenerate with them. Those within 0.3 eV can differ, since a flatter band nearby can outweigh that state.", "The rest of the states lies in shells that aren't named, such as most elements' outer s, or in no orbital, as between the atoms. Most metals' empty p shells aren't projected on, so their neighbours' counts and shares take in part of that weight.", "These states are calculated without spin–orbit coupling, which would split Pb 6p.", "The remaining notes are on the crystal's structure and ground state.", "A real form can lie above another if it is made at high pressure or temperature. DFT can also misrank two forms, as r²SCAN puts rutile above anatase, and hcp Co above bcc.", "In our tests on thirteen oxides of pentavalent V, the gap in r²SCAN was from 13% narrower than the measured one to 30% wider, and more often wider."], "caution": "The crystal's structure or ground state is in some doubt; see the notes after the results.", "values": {"filled_shells": {"Pb 6s": {"electrons_per_atom": 1.9, "centre_eV": -5.06, "lower_mark_eV": -7.1, "upper_mark_eV": -0.4}, "Pb 6p": {"electrons_per_atom": 0.7, "centre_eV": -3.58, "lower_mark_eV": -5.0, "upper_mark_eV": -1.5}, "V 3d": {"electrons_per_atom": 2.9, "centre_eV": -3.5, "lower_mark_eV": -5.0, "upper_mark_eV": -1.8}, "O 2p": {"electrons_per_atom": 4.8, "centre_eV": -2.61, "lower_mark_eV": -4.8, "upper_mark_eV": -0.9}}, "shares_within_0.3_eV_of_the_valence_band_top_percent": {"O 2p": 71, "Pb 6s": 19, "V 3d": 8, "the rest": 2}, "shares_within_0.3_eV_of_the_conduction_band_bottom_percent": {"V 3d": 76, "O 2p": 17, "Pb 6p": 4, "the rest": 3}, "shares_of_the_highest_filled_state_percent": {"O 2p": 73, "Pb 6s": 21, "V 3d": 4, "the rest": 3}, "shares_of_the_lowest_empty_state_percent": {"V 3d": 78, "O 2p": 13, "Pb 6p": 5, "the rest": 4}}, "structure": {"cell": {"a": 9.771, "b": 3.628, "c": 12.876}, "sites": [["Pb", "4c", 0.1319, 0.25, 0.1171], ["V", "4c", 0.0052, 0.25, 0.6318], ["V", "4c", 0.2396, 0.25, 0.4053], ["O", "4c", 0.0317, 0.25, 0.4041], ["O", "4c", 0.1726, 0.25, 0.6049], ["O", "4c", 0.2783, 0.25, 0.2842], ["O", "4c", 0.3113, 0.25, 0.928], ["O", "4c", 0.3904, 0.25, 0.4723], ["O", "4c", 0.4811, 0.25, 0.7419]], "relaxed_in": "r²SCAN", "starting_structure": "a calculated one from the Materials Project"}, "ground_state": {"method": "r²SCAN", "program": "our DFT code", "energy_above_hull_meV_per_atom": 11, "magnetic_order": "none"}, "notes_on_the_results": {"notes": ["The remaining notes are on the crystal's structure and ground state.", "Another structure of this formula, one from the Materials Project in space group C2/m, lies 7 meV per atom below the crystal."]}, "run_times": {"this_property": ["Our DFT code, r²SCAN single point with density of states (36 atoms, 63 k-points, 450-point k-mesh for the density of states): 72 s on 16 vCPUs (AMD EPYC)."]}}